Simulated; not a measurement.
{"formula": "LiPbP", "space_group": "R-3m", "property": "effective masses", "method": {"name": "r²SCAN+rVV10 without spin–orbit coupling or phonons, as the bare bands' conductivity masses, averaged over each edge's carriers at 300 K", "program": "The DFT code and BoltzTraP2 26.3.1"}, "notes": ["A carrier's mass is the harmonic mean over directions.", "The distance to the next band is the least at one k-point, among the states within 0.1 eV of the edge.", "Spin–orbit coupling on its heavy atoms can change the masses markedly.", "Coordinates of k are in the reciprocal axes of the conventional cell.", "The remaining notes are on the crystal's structure and ground state.", "Without spin–orbit coupling, the gap in r²SCAN+rVV10 of a compound of Pb, Bi or Po can be far wider than the real one, as it is in PbTe and Bi₂Te₃."], "caution": "Some of these results are doubtful; see the notes after them.", "values": {"electron_mass_mₑ": 0.41, "electron_masses_by_direction_mₑ": {"in the ab plane": 0.4, "along c": 0.43}, "electron_density_of_states_mass_mₑ": 1.4, "effective_density_of_conduction_states_at_300_K_per_cm3": 4.3e+19, "conduction_bottom_at": "near k = (0, 0.42, 0.84)", "distance_to_the_next_conduction_band_eV": 0.12, "hole_mass_mₑ": 0.43, "hole_masses_by_direction_mₑ": {"in the ab plane": 0.73, "along c": 0.24}, "hole_density_of_states_mass_mₑ": 0.51, "effective_density_of_valence_states_at_300_K_per_cm3": 9.1e+18, "valence_top_at": "Γ", "distance_to_the_next_valence_band_eV": 1.24}, "structure": {"cell": {"a": 4.13, "c": 27.668}, "sites": [["Li", "6c", 0, 0, 0.1962], ["Pb", "6c", 0, 0, 0.3847], ["P", "6c", 0, 0, 0.1034]], "relaxed_in": "r²SCAN+rVV10", "starting_structure": "a guess, made by putting other elements into another crystal's structure, and relaxing or resizing it with learned potentials"}, "ground_state": {"method": "r²SCAN+rVV10", "program": "dft", "energy_above_hull_meV_per_atom": 0, "magnetic_order": "none"}, "notes_on_the_results": {"notes": ["With spin–orbit coupling the conduction bottom is at Γ, so the electrons' masses may differ from these."], "on_the_method": {"known_error": "Spin–orbit coupling takes much of this crystal's gap, so these masses can be far off, which our tests don't cover."}}, "run_times": {"this_property": ["r²SCAN+rVV10 single point with band energies, 2 runs (6 atoms, 200 k-points): 6 s (bands at 50 k-points) and 7 s (bands at 1 k-point) on 4 vCPUs (Intel Xeon).", "r²SCAN+rVV10 single point with band energies, 5 runs (6 atoms, 200 k-points): from 4 s (bands at 247 k-points) to 6 s (bands at 320 k-points) on 16 vCPUs (Intel Xeon), summing to 26 s.", "BoltzTraP2, band interpolation and Boltzmann transport (6 atoms, 3 bands, 767 irreducible k-points): 30 s on 4 vCPUs (Intel Xeon).", "Together these used 9.8 vCPU-minutes."]}}